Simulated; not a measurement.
{"material": "amorphous MgSiO₃ on Si", "family": "amorphous insulators on silicon, germanium and other cubic channels", "design": {"channel": "Si", "host": "Mg", "guest": "Si", "share": 0.5, "nitrogen": 0}, "what": "one periodic stack of amorphous MgSiO₃ and Si(001), with two interfaces", "formula": "Mg27O97Si115", "method": "A stack is periodic, with two abrupt interfaces on Si(001), and has no native oxide, interlayer, hydrogen or fixed charge. The insulator has just enough extra anions to take the electrons of the faces' cut bonds. The insulator was melted and quenched between the faces by the learned potential PET-MAD, with every mass set to 25 u, under restraints that keep the channel whole, its back bonds free of anions, the anions apart and the film unpolarised. Then r²SCAN relaxed it for up to about eight steps at one k-point, with the channel's inner planes held, and lined up the two sides by the potentials at their atoms. The insulator's edges are medians over 6 cells of the glass alone, which PET-MAD quenched and r²SCAN relaxed. They are from PBE0 with 1/ε∞ of exact exchange, in one snapshot of PET-MAD's zero-point and 300 K vibrations. The channel's edges are HSE06's at r²SCAN's lattice, with the valence edge raised as spin–orbit coupling raises r²SCAN's. The code is our DFT code, but for the channel's lattice and spin–orbit shift and the glass's ε∞, which are VASP's.", "check_against_measurements": {"summary": "This method failed its check, against internal photoemission from one group on 12 channels and photoemission from seven groups on silicon. Between channels, a change in the insulator's conduction edge over the channel's valence edge was 0.68 eV off (root mean square), where 0.5 was allowed and predicting no change gives 0.70. A change of insulator was 0.69 eV off for electrons, against 0.64, and 0.87 for holes, against 0.92. Without silica, both were about twice as far off as predicting no change. Against internal photoemission, the conduction edges of insulators other than silica lay 0.5 eV too low on silicon, on average, and 0.5 eV too high on germanium. Barriers for holes were 0.7 eV too high on average, and Al₂O₃'s and HfO₂'s on silicon 0.9 to 2.3 eV too high. Nine of the alloy channels weren't compared, SiGe among them. The channel's gap, which the barrier for electrons subtracts, is unchecked, as are the density, the permittivity and the bonds.", "properties": {}}, "caveats": ["The potential feels no long-range field, and it sets where the ions near the interface end up, and so the interface's dipole. Melting eight pairs again in r²SCAN moved their mean barriers by up to 0.7 eV, and the standard errors leave that out.", "A stack has a gap if r²SCAN gives it over 0.3 eV at its one k-point. The others are averaged in, and the mean is unsound if they are the majority.", "By our own rule, a cell is partly crystallised if its cations' strongest Bragg peak is over half a perfect crystal's. Glassy ones have 0.15 to 0.4 of it, and some lie between.", "The hybrid's gaps of these glasses can miss those of real films by about 2 eV either way. Silica's is 9.9 eV against a measured 8.9 (Afanas'ev and Stesmans, 2000)."], "against_photoemission": "This very pair wasn't compared. In the check's Si₀.₆Hf₀.₄O₂ on Si, the insulator's conduction edge over the channel's valence edge is 0.28 eV above one group's measured value, and the barrier for holes is 1.22 eV above one group's measured value. In the check's MgO on Si, the insulator's conduction edge over the channel's valence edge is 0.80 eV below one group's measured value, and the barrier for holes is 0.31 eV above what follows from that group's gap of the insulator. In the check's SiO₂ on Si, the insulator's conduction edge over the channel's valence edge is 0.11 eV below the median of 3 series of measurements (whose values span 0.2 eV), and the barrier for holes is 1.13 eV above the median of 5 series of measurements (whose values span 0.5 eV). This design may miss by another amount.", "this_stack": {"electron_barrier_ev": 1.596, "hole_barrier_ev": 5.147, "r2scan_gap_at_one_k_point_ev": 1.171}, "mean_of_all_stacks": {"electron_barrier_ev": 2.163, "hole_barrier_ev": 4.581, "percent_with_a_gap": 90.0}, "partly_crystallised": false, "strongest_bragg_peak_of_the_cations": 0.234, "mean_atom_of_the_channel_faces": {"bonds_to_insulator_anions": 2.0, "bonds_to_insulator_cations": 0.0, "bonds_along_the_face": 0.0, "share_with_under_four_bonds": 0.0}, "largest_force_left_ev_angstrom": 0.072, "quench_ps": 13.8, "structure_from_learned_potential": {"lattice_angstrom": [[10.88, 0.0, 0.0], [0.0, 10.88, 0.0], [0.0, 0.0, 32.205]], "sites_fractional": [["Si", 0.986, 0.9869, 0.4207], ["Si", 0.278, 0.2766, 0.4226], ["Si", 0.03, 0.5094, 0.4282], ["Si", 0.2191, 0.7351, 0.4222], ["Si", 0.5129, 0.0293, 0.4251], ["Si", 0.7212, 0.237, 0.4273], ["Si", 0.4824, 0.4862, 0.411], ["Si", 0.7833, 0.7775, 0.4259], ["Si", 0.1279, 0.375, 0.3807], ["Si", 0.3745, 0.1265, 0.38], ["Si", 0.1192, 0.8746, 0.3778], ["Si", 0.3674, 0.6356, 0.3781], ["Si", 0.6303, 0.3717, 0.3775], ["Si", 0.8696, 0.1315, 0.3838], ["Si", 0.6276, 0.8798, 0.3854], ["Si", 0.8796, 0.6209, 0.3857], ["Si", 0.9986, 0.2505, 0.3397], ["Si", 0.25, 0.0, 0.3381], ["Si", 0.9958, 0.7447, 0.3381], ["Si", 0.2484, 0.5015, 0.3371], ["Si", 0.5002, 0.2488, 0.3368], ["Si", 0.7495, 0.0023, 0.3398], ["Si", 0.5038, 0.7565, 0.3395], ["Si", 0.7554, 0.5032, 0.3392], ["Si", 0.125, 0.125, 0.2956], ["Si", 0.375, 0.375, 0.2956], ["Si", 0.125, 0.625, 0.2956], ["Si", 0.375, 0.875, 0.2956], ["Si", 0.625, 0.125, 0.2956], ["Si", 0.875, 0.375, 0.2956], ["Si", 0.625, 0.625, 0.2956], ["Si", 0.875, 0.875, 0.2956], ["Si", 0.0, 0.0, 0.2534], ["Si", 0.25, 0.25, 0.2534], ["Si", 0.0, 0.5, 0.2534], ["Si", 0.25, 0.75, 0.2534], ["Si", 0.5, 0.0, 0.2534], ["Si", 0.75, 0.25, 0.2534], ["Si", 0.5, 0.5, 0.2534], ["Si", 0.75, 0.75, 0.2534], ["Si", 0.125, 0.375, 0.2111], ["Si", 0.375, 0.125, 0.2111], ["Si", 0.125, 0.875, 0.2111], ["Si", 0.375, 0.625, 0.2111], ["Si", 0.625, 0.375, 0.2111], ["Si", 0.875, 0.125, 0.2111], ["Si", 0.625, 0.875, 0.2111], ["Si", 0.875, 0.625, 0.2111], ["Si", 0.0, 0.25, 0.1689], ["Si", 0.25, 0.0, 0.1689], ["Si", 0.0, 0.75, 0.1689], ["Si", 0.25, 0.5, 0.1689], ["Si", 0.5, 0.25, 0.1689], ["Si", 0.75, 0.0, 0.1689], ["Si", 0.5, 0.75, 0.1689], ["Si", 0.75, 0.5, 0.1689], ["Si", 0.125, 0.125, 0.1267], ["Si", 0.375, 0.375, 0.1267], ["Si", 0.125, 0.625, 0.1267], ["Si", 0.375, 0.875, 0.1267], ["Si", 0.625, 0.125, 0.1267], ["Si", 0.875, 0.375, 0.1267], ["Si", 0.625, 0.625, 0.1267], ["Si", 0.875, 0.875, 0.1267], ["Si", 0.0028, 0.9968, 0.0851], ["Si", 0.2535, 0.251, 0.0827], ["Si", 0.0042, 0.4921, 0.0844], ["Si", 0.2522, 0.7517, 0.0849], ["Si", 0.5013, 0.9969, 0.0821], ["Si", 0.7525, 0.2516, 0.0835], ["Si", 0.5008, 0.4955, 0.0842], ["Si", 0.7497, 0.7521, 0.0852], ["Si", 0.1351, 0.3786, 0.0384], ["Si", 0.3775, 0.1263, 0.0392], ["Si", 0.1259, 0.8733, 0.0423], ["Si", 0.3758, 0.6237, 0.044], ["Si", 0.6246, 0.3735, 0.0398], ["Si", 0.8863, 0.1262, 0.0431], ["Si", 0.6302, 0.8704, 0.039], ["Si", 0.8768, 0.6231, 0.047], ["Si", 0.0351, 0.2227, 0.0001], ["Si", 0.2342, 0.0134, 0.0002], ["Si", 0.0172, 0.7229, 0.0042], ["Si", 0.2396, 0.5308, 0.9964], ["Si", 0.5301, 0.2219, 0.9964], ["Si", 0.7468, 0.0188, 0.0018], ["Si", 0.5207, 0.7176, 0.0004], ["Si", 0.737, 0.5241, 0.0039], ["O", 0.5537, 0.889, 0.6759], ["O", 0.2894, 0.7398, 0.8049], ["O", 0.6348, 0.1174, 0.0011], ["O", 0.9079, 0.5843, 0.6924], ["O", 0.9464, 0.4643, 0.774], ["Si", 0.8721, 0.3686, 0.9349], ["Si", 0.3181, 0.8792, 0.7925], ["O", 0.6265, 0.4821, 0.7669], ["O", 0.307, 0.1526, 0.7595], ["Mg", 0.5696, 0.1722, 0.6868], ["O", 0.7564, 0.2943, 0.4725], ["O", 0.9296, 0.779, 0.9677], ["O", 0.7552, 0.6816, 0.5514], ["Si", 0.9292, 0.7982, 0.9177], ["O", 0.9568, 0.029, 0.8029], ["O", 0.3485, 0.9096, 0.6297], ["Mg", 0.9043, 0.077, 0.9111], ["O", 0.996, 0.3145, 0.6099], ["Si", 0.8594, 0.2654, 0.5992], ["O", 0.764, 0.794, 0.6993], ["O", 0.3362, 0.5971, 0.6012], ["O", 0.6865, 0.8352, 0.8282], ["O", 0.7124, 0.0556, 0.6996], ["Si", 0.9508, 0.1685, 0.8208], ["O", 0.9969, 0.9241, 0.9032], ["Si", 0.7054, 0.7168, 0.8603], ["O", 0.3159, 0.4893, 0.957], ["Si", 0.0688, 0.9333, 0.6935], ["Si", 0.4553, 0.9771, 0.6532], ["Si", 0.2566, 0.4768, 0.8426], ["Si", 0.3038, 0.0495, 0.7256], ["O", 0.7978, 0.667, 0.6299], ["Mg", 0.501, 0.9681, 0.5245], ["O", 0.3258, 0.1619, 0.5848], ["O", 0.7984, 0.3086, 0.5563], ["Mg", 0.6368, 0.4036, 0.6408], ["Mg", 0.132, 0.8216, 0.874], ["O", 0.0171, 0.6962, 0.8977], ["O", 0.8098, 0.2219, 0.8178], ["O", 0.3265, 0.5619, 0.5031], ["O", 0.1942, 0.9602, 0.8072], ["O", 0.7597, 0.2763, 0.9248], ["O", 0.1813, 0.0301, 0.6974], ["O", 0.6639, 0.8896, 0.5232], ["O", 0.8557, 0.1124, 0.6047], ["Mg", 0.8543, 0.1673, 0.6849], ["O", 0.5078, 0.9456, 0.9185], ["O", 0.4145, 0.0747, 0.6917], ["O", 0.1989, 0.4246, 0.5681], ["Si", 0.0195, 0.3557, 0.7515], ["O", 0.5701, 0.6839, 0.8752], ["O", 0.1702, 0.3778, 0.7393], ["O", 0.5364, 0.677, 0.5171], ["Si", 0.472, 0.1801, 0.5896], ["O", 0.334, 0.9118, 0.744], ["O", 0.7366, 0.719, 0.4698], ["O", 0.0732, 0.0526, 0.457], ["Si", 0.6958, 0.1493, 0.8431], ["O", 0.7946, 0.6108, 0.8405], ["Mg", 0.2351, 0.264, 0.7964], ["Si", 0.6713, 0.743, 0.5142], ["O", 0.5179, 0.4293, 0.5258], ["Si", 0.6124, 0.3086, 0.9122], ["Mg", 0.81, 0.9575, 0.5509], ["Mg", 0.6385, 0.2908, 0.523], ["O", 0.1252, 0.5446, 0.836], ["O", 0.0603, 0.2371, 0.5237], ["Mg", 0.1861, 0.3945, 0.5039], ["O", 0.3077, 0.8171, 0.892], ["Si", 0.7794, 0.6533, 0.6809], ["Si", 0.6694, 0.9109, 0.7067], ["O", 0.2435, 0.2503, 0.4698], ["O", 0.2494, 0.8078, 0.4648], ["Si", 0.9714, 0.019, 0.6164], ["Mg", 0.1493, 0.2453, 0.5823], ["Mg", 0.0045, 0.7339, 0.6079], ["O", 0.9487, 0.422, 0.8963], ["O", 0.9608, 0.0172, 0.6694], ["O", 0.5295, 0.0854, 0.6272], ["O", 0.1259, 0.6238, 0.4361], ["O", 0.124, 0.6277, 0.9873], ["Mg", 0.1309, 0.6617, 0.7911], ["Mg", 0.2587, 0.9855, 0.4751], ["Si", 0.2792, 0.4877, 0.7453], ["Mg", 0.6776, 0.9416, 0.9122], ["O", 0.6176, 0.8952, 0.7534], ["O", 0.7836, 0.7851, 0.9], ["Mg", 0.9078, 0.3258, 0.5047], ["Si", 0.1919, 0.5577, 0.5922], ["O", 0.9113, 0.0532, 0.5172], ["Si", 0.5973, 0.9241, 0.8018], ["Mg", 0.2542, 0.9909, 0.5789], ["O", 0.63, 0.6194, 0.9864], ["Mg", 0.9615, 0.4243, 0.6583], ["O", 0.5918, 0.45, 0.9135], ["O", 0.621, 0.0691, 0.8089], ["O", 0.6029, 0.2448, 0.8658], ["O", 0.3599, 0.8658, 0.5474], ["O", 0.0382, 0.8946, 0.7417], ["Si", 0.3909, 0.8681, 0.9304], ["Si", 0.0516, 0.9203, 0.7918], ["Mg", 0.4116, 0.767, 0.5963], ["O", 0.5386, 0.5424, 0.4536], ["Si", 0.4742, 0.5478, 0.4989], ["O", 0.016, 0.4431, 0.4735], ["Si", 0.68, 0.6651, 0.596], ["O", 0.3116, 0.4534, 0.794], ["O", 0.7951, 0.9972, 0.9551], ["O", 0.6159, 0.5329, 0.6012], ["O", 0.0337, 0.7931, 0.8159], ["Mg", 0.4523, 0.5526, 0.9205], ["O", 0.5467, 0.1422, 0.5474], ["O", 0.227, 0.3338, 0.855], ["O", 0.3848, 0.3818, 0.4256], ["O", 0.9567, 0.3028, 0.7094], ["O", 0.0982, 0.5566, 0.6346], ["O", 0.1947, 0.6079, 0.7363], ["O", 0.4527, 0.8972, 0.8154], ["O", 0.0016, 0.1739, 0.8675], ["O", 0.5211, 0.2419, 0.9463], ["Si", 0.5673, 0.4713, 0.7225], ["Mg", 0.0896, 0.3079, 0.8923], ["Si", 0.0492, 0.0919, 0.5083], ["O", 0.7892, 0.3079, 0.6429], ["O", 0.3528, 0.5527, 0.8689], ["O", 0.8306, 0.471, 0.9677], ["O", 0.4126, 0.4925, 0.7218], ["O", 0.4439, 0.7423, 0.9564], ["O", 0.133, 0.6749, 0.5663], ["Mg", 0.779, 0.4944, 0.7937], ["O", 0.166, 0.0167, 0.5258], ["O", 0.0423, 0.2473, 0.7886], ["Mg", 0.9637, 0.5691, 0.8623], ["O", 0.0778, 0.8096, 0.6661], ["O", 0.9805, 0.2688, 0.9529], ["Mg", 0.4094, 0.7179, 0.8518], ["O", 0.1029, 0.0699, 0.6048], ["O", 0.1329, 0.1173, 0.983], ["Mg", 0.2608, 0.7295, 0.5199], ["O", 0.586, 0.774, 0.6019], ["O", 0.2961, 0.9409, 0.9616], ["O", 0.6167, 0.1323, 0.4387], ["O", 0.7587, 0.0579, 0.8754], ["Mg", 0.0866, 0.6451, 0.6891], ["O", 0.5084, 0.3136, 0.6081], ["O", 0.8883, 0.882, 0.4382], ["O", 0.655, 0.5658, 0.6903], ["O", 0.5839, 0.3432, 0.6968], ["O", 0.9274, 0.8923, 0.5949], ["Mg", 0.454, 0.4684, 0.5819], ["O", 0.4391, 0.9945, 0.4674]]}, "structure_after_r2scan": {"lattice_angstrom": [[10.88, 0.0, 0.0], [0.0, 10.88, 0.0], [0.0, 0.0, 32.205]], "sites_fractional": [["Si", 0.9772, 0.9857, 0.42], ["Si", 0.2777, 0.271, 0.4208], ["Si", 0.0305, 0.5106, 0.4274], ["Si", 0.2143, 0.7392, 0.422], ["Si", 0.5117, 0.0274, 0.4237], ["Si", 0.7177, 0.2359, 0.4258], ["Si", 0.4752, 0.4839, 0.411], ["Si", 0.7797, 0.7744, 0.4242], ["Si", 0.1277, 0.3746, 0.3809], ["Si", 0.375, 0.1243, 0.3784], ["Si", 0.1149, 0.8763, 0.3775], ["Si", 0.3633, 0.6361, 0.3789], ["Si", 0.6259, 0.373, 0.3776], ["Si", 0.8663, 0.1323, 0.383], ["Si", 0.6247, 0.877, 0.3849], ["Si", 0.8783, 0.6189, 0.3854], ["Si", 0.9983, 0.2503, 0.3394], ["Si", 0.2482, 0.9985, 0.3375], ["Si", 0.9944, 0.7436, 0.3377], ["Si", 0.2477, 0.5012, 0.3371], ["Si", 0.4999, 0.2487, 0.3361], ["Si", 0.7476, 0.0008, 0.3393], ["Si", 0.5013, 0.7538, 0.3392], ["Si", 0.7537, 0.5018, 0.3388], ["Si", 0.125, 0.125, 0.2956], ["Si", 0.375, 0.375, 0.2956], ["Si", 0.125, 0.625, 0.2956], ["Si", 0.375, 0.875, 0.2956], ["Si", 0.625, 0.125, 0.2956], ["Si", 0.875, 0.375, 0.2956], ["Si", 0.625, 0.625, 0.2956], ["Si", 0.875, 0.875, 0.2956], ["Si", 0.0, 0.0, 0.2534], ["Si", 0.25, 0.25, 0.2534], ["Si", 0.0, 0.5, 0.2534], ["Si", 0.25, 0.75, 0.2534], ["Si", 0.5, 0.0, 0.2534], ["Si", 0.75, 0.25, 0.2534], ["Si", 0.5, 0.5, 0.2534], ["Si", 0.75, 0.75, 0.2534], ["Si", 0.125, 0.375, 0.2111], ["Si", 0.375, 0.125, 0.2111], ["Si", 0.125, 0.875, 0.2111], ["Si", 0.375, 0.625, 0.2111], ["Si", 0.625, 0.375, 0.2111], ["Si", 0.875, 0.125, 0.2111], ["Si", 0.625, 0.875, 0.2111], ["Si", 0.875, 0.625, 0.2111], ["Si", 0.0, 0.25, 0.1689], ["Si", 0.25, 0.0, 0.1689], ["Si", 0.0, 0.75, 0.1689], ["Si", 0.25, 0.5, 0.1689], ["Si", 0.5, 0.25, 0.1689], ["Si", 0.75, 0.0, 0.1689], ["Si", 0.5, 0.75, 0.1689], ["Si", 0.75, 0.5, 0.1689], ["Si", 0.125, 0.125, 0.1267], ["Si", 0.375, 0.375, 0.1267], ["Si", 0.125, 0.625, 0.1267], ["Si", 0.375, 0.875, 0.1267], ["Si", 0.625, 0.125, 0.1267], ["Si", 0.875, 0.375, 0.1267], ["Si", 0.625, 0.625, 0.1267], ["Si", 0.875, 0.875, 0.1267], ["Si", 0.0028, 0.9967, 0.0852], ["Si", 0.2531, 0.2506, 0.0828], ["Si", 0.0039, 0.4918, 0.0848], ["Si", 0.2522, 0.7513, 0.0845], ["Si", 0.5008, 0.9975, 0.0822], ["Si", 0.752, 0.2519, 0.0836], ["Si", 0.5003, 0.4959, 0.084], ["Si", 0.7488, 0.7522, 0.0854], ["Si", 0.1328, 0.3773, 0.0385], ["Si", 0.3764, 0.1261, 0.0389], ["Si", 0.1242, 0.8727, 0.0419], ["Si", 0.3747, 0.6225, 0.0431], ["Si", 0.6245, 0.3731, 0.0396], ["Si", 0.8841, 0.1255, 0.0434], ["Si", 0.629, 0.8708, 0.039], ["Si", 0.8753, 0.622, 0.0478], ["Si", 0.0326, 0.221, 0.0008], ["Si", 0.2325, 0.0129, 0.0003], ["Si", 0.0144, 0.721, 0.0049], ["Si", 0.2351, 0.5286, 0.9965], ["Si", 0.5298, 0.2213, 0.9965], ["Si", 0.7463, 0.0182, 0.0021], ["Si", 0.5209, 0.7177, 0.0003], ["Si", 0.7367, 0.5245, 0.004], ["O", 0.5478, 0.8914, 0.6758], ["O", 0.2946, 0.7465, 0.8028], ["O", 0.6341, 0.1156, 0.9967], ["O", 0.9018, 0.5877, 0.6916], ["O", 0.9405, 0.4627, 0.7725], ["Si", 0.87, 0.3689, 0.9353], ["Si", 0.3236, 0.8865, 0.7913], ["O", 0.6227, 0.4849, 0.765], ["O", 0.31, 0.1631, 0.7575], ["Mg", 0.5663, 0.1769, 0.6835], ["O", 0.7535, 0.2908, 0.4716], ["O", 0.9236, 0.7717, 0.9682], ["O", 0.7563, 0.6995, 0.5512], ["Si", 0.9256, 0.794, 0.9186], ["O", 0.9602, 0.0328, 0.8019], ["O", 0.343, 0.9092, 0.6296], ["Mg", 0.9082, 0.0724, 0.9121], ["O", 0.9933, 0.3168, 0.6093], ["Si", 0.856, 0.268, 0.5997], ["O", 0.759, 0.7971, 0.6981], ["O", 0.3322, 0.5927, 0.6013], ["O", 0.6916, 0.8392, 0.8265], ["O", 0.708, 0.0587, 0.6972], ["Si", 0.9541, 0.1704, 0.8215], ["O", 0.9975, 0.9188, 0.9052], ["Si", 0.7063, 0.7207, 0.8588], ["O", 0.3028, 0.4861, 0.9551], ["Si", 0.071, 0.9318, 0.6944], ["Si", 0.4508, 0.9785, 0.6522], ["Si", 0.2518, 0.4785, 0.8418], ["Si", 0.305, 0.0564, 0.7249], ["O", 0.7913, 0.6678, 0.6291], ["Mg", 0.4949, 0.9682, 0.5228], ["O", 0.3194, 0.1632, 0.5853], ["O", 0.7955, 0.3036, 0.5559], ["Mg", 0.6313, 0.4114, 0.639], ["Mg", 0.1296, 0.8158, 0.8769], ["O", 0.0111, 0.6911, 0.8978], ["O", 0.8135, 0.2238, 0.8199], ["O", 0.3267, 0.5686, 0.503], ["O", 0.2004, 0.97, 0.8046], ["O", 0.7541, 0.2804, 0.9264], ["O", 0.1794, 0.0328, 0.6986], ["O", 0.6565, 0.8895, 0.5189], ["O", 0.8531, 0.1188, 0.6122], ["Mg", 0.8524, 0.1652, 0.6822], ["O", 0.5053, 0.9451, 0.9176], ["O", 0.4107, 0.0808, 0.6892], ["O", 0.1919, 0.4237, 0.5662], ["Si", 0.0158, 0.3552, 0.7504], ["O", 0.5703, 0.6879, 0.8721], ["O", 0.1634, 0.382, 0.7364], ["O", 0.539, 0.6703, 0.5178], ["Si", 0.4662, 0.1809, 0.5885], ["O", 0.3416, 0.9201, 0.743], ["O", 0.7354, 0.7131, 0.4685], ["O", 0.0557, 0.0513, 0.4584], ["Si", 0.6989, 0.1514, 0.8446], ["O", 0.795, 0.6145, 0.8388], ["Mg", 0.2341, 0.2633, 0.7973], ["Si", 0.6672, 0.7431, 0.5117], ["O", 0.5131, 0.4245, 0.5238], ["Si", 0.6085, 0.3121, 0.9128], ["Mg", 0.8104, 0.9209, 0.5497], ["Mg", 0.6344, 0.2857, 0.5215], ["O", 0.1227, 0.5499, 0.8346], ["O", 0.0531, 0.2316, 0.523], ["Mg", 0.1752, 0.3743, 0.5022], ["O", 0.3063, 0.8152, 0.8921], ["Si", 0.7731, 0.6563, 0.6799], ["Si", 0.6655, 0.9148, 0.7055], ["O", 0.242, 0.2294, 0.4674], ["O", 0.2432, 0.8182, 0.4636], ["Si", 0.9657, 0.0178, 0.6178], ["Mg", 0.1437, 0.2433, 0.5827], ["Mg", 0.01, 0.7349, 0.6093], ["O", 0.9461, 0.4175, 0.8957], ["O", 0.9612, 0.0127, 0.6709], ["O", 0.5253, 0.0841, 0.625], ["O", 0.1233, 0.6266, 0.4372], ["O", 0.1208, 0.6271, 0.9871], ["Mg", 0.1348, 0.6705, 0.7909], ["Mg", 0.2533, 0.005, 0.4713], ["Si", 0.2733, 0.4886, 0.7444], ["Mg", 0.6761, 0.9429, 0.9137], ["O", 0.6182, 0.9023, 0.7528], ["O", 0.7813, 0.786, 0.8995], ["Mg", 0.9029, 0.3247, 0.5036], ["Si", 0.188, 0.5565, 0.5907], ["O", 0.9103, 0.0384, 0.5243], ["Si", 0.601, 0.9296, 0.8013], ["Mg", 0.2504, 0.9899, 0.5785], ["O", 0.6306, 0.6202, 0.986], ["Mg", 0.9535, 0.4255, 0.6579], ["O", 0.5845, 0.4532, 0.9122], ["O", 0.6264, 0.0738, 0.8091], ["O", 0.6036, 0.2454, 0.8667], ["O", 0.358, 0.8653, 0.5476], ["O", 0.0424, 0.8899, 0.7426], ["Si", 0.3891, 0.8674, 0.9305], ["Si", 0.0577, 0.9254, 0.7922], ["Mg", 0.4065, 0.7656, 0.5961], ["O", 0.5355, 0.5431, 0.4526], ["Si", 0.472, 0.5462, 0.4979], ["O", 0.0148, 0.4391, 0.4723], ["Si", 0.6759, 0.6709, 0.5949], ["O", 0.3041, 0.4519, 0.793], ["O", 0.7979, 0.993, 0.9557], ["O", 0.6126, 0.5374, 0.5976], ["O", 0.0426, 0.8012, 0.8181], ["Mg", 0.4405, 0.5486, 0.9207], ["O", 0.5368, 0.1436, 0.5458], ["O", 0.2225, 0.3369, 0.8554], ["O", 0.3802, 0.3796, 0.4285], ["O", 0.9525, 0.3002, 0.7087], ["O", 0.0934, 0.5584, 0.6333], ["O", 0.1913, 0.611, 0.7363], ["O", 0.4563, 0.9052, 0.8151], ["O", 0.0076, 0.1705, 0.868], ["O", 0.5147, 0.2473, 0.9465], ["Si", 0.5615, 0.4744, 0.721], ["Mg", 0.091, 0.3058, 0.8952], ["Si", 0.0418, 0.0835, 0.5099], ["O", 0.7859, 0.3216, 0.6419], ["O", 0.3496, 0.5552, 0.8672], ["O", 0.8303, 0.4754, 0.9669], ["O", 0.4069, 0.4951, 0.7211], ["O", 0.443, 0.7417, 0.9561], ["O", 0.1326, 0.6774, 0.5658], ["Mg", 0.7757, 0.5023, 0.7913], ["O", 0.166, 0.0159, 0.5248], ["O", 0.0429, 0.2507, 0.7887], ["Mg", 0.9607, 0.5645, 0.8619], ["O", 0.0817, 0.809, 0.6665], ["O", 0.9776, 0.2684, 0.9533], ["Mg", 0.4086, 0.7203, 0.8511], ["O", 0.0966, 0.0675, 0.6044], ["O", 0.1302, 0.1162, 0.9827], ["Mg", 0.2577, 0.7357, 0.518], ["O", 0.5813, 0.7787, 0.6016], ["O", 0.2937, 0.9418, 0.9609], ["O", 0.6146, 0.1308, 0.4376], ["O", 0.7604, 0.0586, 0.8767], ["Mg", 0.0827, 0.6437, 0.6892], ["O", 0.5046, 0.3142, 0.6071], ["O", 0.8816, 0.8802, 0.4379], ["O", 0.647, 0.5705, 0.6886], ["O", 0.5774, 0.348, 0.6946], ["O", 0.9213, 0.889, 0.5981], ["Mg", 0.4496, 0.4679, 0.5794], ["O", 0.4356, 0.9953, 0.4659]]}, "definitions": "The barrier for holes is the channel's valence edge less the insulator's, and that for electrons is the insulator's conduction edge less the channel's. By our own rule, the glass's valence edge passes over one filled level for every 20 anions, which in oxides usually puts it 0.2 to 0.7 eV under the highest, and with nitrogen can put it further. Its conduction edge passes over up to as many empty levels that are spread over fewer than ten atoms.", "run_times": ["r²SCAN and HSE06 on the channel's crystal in our DFT code (8 atoms): 26 s on 16 vCPUs (Intel Xeon).", "melt, quench and vibrations of the glass with PET-MAD, 6 runs (120 atoms): 3,242 to 4,259 s each on 4 vCPUs (AMD EPYC).", "r²SCAN relaxation of the glass in our DFT code, 6 runs (120 atoms): 161 to 710 s each on 16 vCPUs (Intel Xeon).", "levels of the glass in our DFT code, once with HSE06 and twice with dielectric-dependent PBE0, 6 runs (120 atoms): 285 to 844 s each on 16 vCPUs (AMD EPYC, Intel Xeon).", "melt and quench of the insulator on the channel with PET-MAD, 10 runs (239 atoms): 535 to 1,607 s each on 16 vCPUs (AMD EPYC, Intel Xeon).", "r²SCAN relaxation of the stack in our DFT code, 10 runs (239 atoms): 102 to 289 s each on 16 vCPUs (AMD EPYC, Intel Xeon)."]}